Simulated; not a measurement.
{"formula": "K2TlNpCl6", "space_group": "P2_1/c", "property": "relaxed structure and formation energy", "method": {"name": "r²SCAN+rVV10", "program": "dft", "known_error": "On compounds of Pa to Cm in our tests, with or without rVV10, it missed over 50 measured formation enthalpies by 0.07 to 0.08 eV per atom and 147 volumes by 2.2% on average."}, "notes": ["A learned potential took the relaxation's first steps, and DFT finished it. No distortion of lower symmetry was looked for, except any that an order of spins or orbitals brings, so the crystal may be unstable against one.", "The values with spin–orbit coupling rest on a further run, with no atom moved and the spins started along c. All the others leave it out. With Pa to Cm we haven't tested the coupling's effect on the formation energy against measurement, and it can differ much between functionals and between programs.", "The hull is built from a list of measured and predicted phases of these elements, in the same method. Most of those were relaxed by a learned potential and then loosely by DFT, which in a few left the potential's cell as it was.", "In our tests the cohesive energies of Th to Cm missed by up to 1 eV per atom.", "Without spin–orbit coupling, which lowers free atoms of Tl, Pb, Bi and Po, the cohesive energy is too high.", "A label such as Cl1 counts that element's sites, in the structure's order.", "The formation energy is relative to bcc K, hcp Tl, α-Np and Cl₂ molecules.", "Our list of phases has no other structure of this formula, so none was compared.", "A partly filled 5f shell has several states in r²SCAN, and a calculation can end in one that is up to 0.1 eV per atom above the lowest, with another gap and another ranking of the magnetic orders.", "The moments on neptunium are the spins alone, without the orbital moment, which opposes the spin and is usually as large or larger. The real moments on neptunium, and their order, may be quite different, or they may vanish.", "Neptunium has no stable isotope, so this crystal is radioactive.", "With spin–orbit coupling a gap in r²SCAN+rVV10 is usually too narrow, so it needn't be nearer the real one than the gap without.", "r²SCAN+rVV10 can choose the wrong magnetic order, or give one to a crystal that really has none."], "caution": "Some of these results are doubtful; see the notes after them.", "values": {"formation_energy_eV_per_atom": -2.145, "energy_above_hull_meV_per_atom": 60, "cohesive_energy_eV_per_atom": 3.84, "band_gap_eV": 1.85, "gap_is_direct": false, "least_direct_gap_eV": 1.89, "density_g_per_cm3": 3.88, "volume_Å3_per_atom": 31.36, "magnetic_order": "ferromagnetic", "kind_of_order_is_decided_in_this_method": false, "net_moment_μB_per_formula_unit": 4.0, "formation_energy_with_spin_orbit_eV_per_atom": -2.103, "band_gap_with_spin_orbit_eV": 1.68, "dimensions_of_bonding": 3, "is_polar": false, "nearest_neighbours_Å": {"Np–Cl": 2.73, "K–Cl": 3.1, "Tl–Cl": 3.1}, "neighbours": {"K": "7 Cl at 3.10 to 3.56 Å [1 more Cl at 4.10 Å]", "Tl": "6 Cl (2 at 3.10, 2 at 3.14 and 2 at 3.16 Å) [TlCl₆ octahedron, angles 79 to 101°]", "Np": "6 Cl (2 at 2.73, 2 at 2.74 and 2 at 2.75 Å) [NpCl₆ octahedron]", "Cl1": "1 Np at 2.73 Å, 1 Tl at 3.10 Å and 3 K (1 at 3.12, 1 at 3.37 and 1 at 3.56 Å)", "Cl2": "1 Np at 2.75 Å, 1 Tl at 3.16 Å and 2 K at 3.17 and 3.31 Å", "Cl3": "1 Np at 2.74 Å, 2 K at 3.10 Å and 1 Tl at 3.14 Å"}, "lowest_mixture_of_other_formulas": [{"formula": "K2NpCl5", "space_group": "Pnma", "share_of_atoms": 0.8, "formation_energy_eV_per_atom": -2.452, "structure_is_by_analogy": true}, {"formula": "TlCl", "space_group": "Pm-3m", "share_of_atoms": 0.2, "formation_energy_eV_per_atom": -1.214, "structure_is_from": "the Materials Project"}], "energy_above_that_mixture_meV_per_atom": 60}, "structure": {"cell": {"a": 7.325, "b": 8.153, "c": 12.361, "beta": 121.83}, "sites": [["K", "4e", 0.2028, 0.0893, 0.7417], ["Tl", "2a", 0, 0, 0], ["Np", "2d", 0.5, 0, 0.5], ["Cl", "4e", 0.1359, 0.1695, 0.4394], ["Cl", "4e", 0.2625, 0.7158, 0.4159], ["Cl", "4e", 0.4202, 0.0761, 0.2631]], "relaxed_in": "r²SCAN+rVV10", "before_relaxation": {"source": "a calculated one from the Alexandria database", "space_group": "P2_1/c", "cell": {"a": 7.602, "b": 8.14, "c": 13.307, "beta": 124.22}, "sites": [["K", "4e", 0.2182, 0.0767, 0.7485], ["Tl", "2a", 0, 0, 0], ["Np", "2d", 0.5, 0, 0.5], ["Cl", "4e", 0.1455, 0.1793, 0.4319], ["Cl", "4e", 0.2576, 0.719, 0.4218], ["Cl", "4e", 0.4134, 0.0652, 0.2736]]}}, "notes_on_the_results": {"notes": ["Through its 6 Cl, Tl shares corners with 6 Np. Through its 6 Cl, Np shares corners with 6 Tl. That count leaves out K.", "The magnetic order is undecided, since the lowest states are too close to rank with confidence. The spins lie 7.3 Å or more apart and hardly couple, so they would be paramagnetic at all but the lowest temperatures.", "The band gap is indirect, from the zone-boundary point k = (0, 0.5, 0.5) to the zone-boundary point k = (0.5, 0.5, −0.5). Both edges of the gap belong to the majority spin. The least direct gap within one spin lies at the zone-boundary point k = (0, 0.5, 0.5). r²SCAN puts the filled 5f levels of neptunium too high and the empty ones too low, so the real gap may be much wider than r²SCAN's, as it was by 1.5 to 2 eV in our tests of three dioxides. Here k is in the reciprocal axes of the conventional cell."]}, "run_times": {"relaxation_and_ground_state": ["The learned potential PET-OMat, first guess at the structure, which DFT may not use (20 atoms): 13 s on 4 vCPUs (Intel Xeon).", "r²SCAN+rVV10 single point, 16 runs (spin-polarised): from 46 s (20 atoms, 24 k-points, light settings) to 6.1 min (40 atoms, 24 k-points, light settings) on 16 vCPUs (Intel Xeon), summing to 27 min.", "r²SCAN+rVV10 relaxation, 7 runs (spin-polarised): from 2.7 min (20 atoms, 24 k-points, 2 steps) to 57 min (40 atoms, 8 k-points, 13 steps) on 16 vCPUs (Intel Xeon), summing to 1.8 h.", "r²SCAN+rVV10 single point with band energies, 3 runs (20 atoms, spin-polarised): from 59 s (12 k-points, bands at 13 k-points) to 4.0 min (72 k-points, bands at 22 k-points) on 16 vCPUs (Intel Xeon), summing to 8.4 min.", "r²SCAN+rVV10+SOC single point with band energies, 2 runs (20 atoms, 12 k-points): 23 min (bands at 13 k-points) and 91 min (with a search for the band edges over many further k-points) on 16 vCPUs (Intel Xeon).", "Together these used 69 vCPU-hours."]}}